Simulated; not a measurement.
{"formula": "CoB", "space_group": "Pnma", "property": "core-level shift in X-ray photoemission", "of": {"line": "Co 2p", "reference": "CoTe₂, in space group 164"}, "method": {"name": "r²SCAN without spin–orbit coupling, with a core electron lifted to the Fermi level on one atom in a supercell of 64 atoms, and the valence electrons relaxed (ΔSCF). Our own script subtracts the reference crystal's result", "program": "VASP 6.6.1", "known_error": "In our tests on 43 lines of metals it missed the measured shifts by 0.3 eV on average, and Pd's and Pt's in intermetallics were about 0.6 too high."}, "notes": ["A positive shift is a higher binding energy than the reference's. The initial-state part is from the level's depth in the ground state, and the screening part is positive where the hole is screened less well than in the reference. Satellites, vibrations and surfaces are left out.", "The level's depth is from the crystal's own cell, and the screening part from two runs of the supercell with the same settings, with the hole and without. There the hole's atom is a species of its own, and the others may have softer PAW files.", "The reference was calculated at its structure as relaxed in r²SCAN+rVV10."], "caution": "The crystal's structure or ground state is in some doubt; see the notes after the results.", "structure": {"cell": {"a": 5.114, "b": 3.044, "c": 3.881}, "sites": [["Co", "4c", 0.1772, 0.25, 0.1276], ["B", "4c", 0.0322, 0.25, 0.6251]], "relaxed_in": "r²SCAN", "starting_structure": "a measured one from the Crystallography Open Database"}, "values": {"binding_energy_from_the_fermi_level_eV": 778.53, "binding_energy_shift_eV": 0.47, "initial_state_part_eV": 0.55, "screening_part_eV": -0.08, "counted_from": "the Fermi level", "reference_counted_from": "the Fermi level"}, "ground_state": {"method": "r²SCAN", "program": "our DFT code", "energy_above_hull_meV_per_atom": 0, "magnetic_order": "none"}, "notes_on_the_results": {"notes": ["The remaining notes are on the crystal's structure and ground state.", "The ground state's bands, in r²SCAN, touch or overlap only slightly, and that functional can close a real gap."]}, "run_times": {"this_property": ["VASP, r²SCAN ground state with its core levels, 2 runs: 57 s (8 atoms, 1,386 k-points) and 1.9 min (3 atoms, 3,600 k-points) on 16 vCPUs.", "VASP, r²SCAN ΔSCF core-level binding energy from a ground state and a core-hole run, 2 runs: 18 min (54 atoms, 25 k-points) and 20 min (64 atoms, 4×4×4 k-mesh) on 16 vCPUs.", "Together these used 11 vCPU-hours.", "Its runs, timed or not, include those on its reference."]}}